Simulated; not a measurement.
{"formula": "La2CuScS5", "space_group": "Cmc2_1", "property": "elastic stiffness", "method": {"name": "r²SCAN, from the stresses under strains of about 1% with the atoms relaxed, at 0 K", "program": "dft", "known_error": "In our tests of r²SCAN on semiconductors and insulators without moments, the bulk modulus was typically 6% from the measured one (167 crystals), and the shear modulus 4%, mostly too high (57). The strained cells have tetrahedra with Blöchl's correction."}, "notes": ["The constants are the independent ones, in Voigt's notation, with x along a and y in the plane of a and b.", "The first three moduli are a polycrystal's, as Hill's means of Reuss's and Voigt's bounds, and they give the sound speeds and the Debye temperature. The hydrostatic bulk modulus is a single crystal's, in the limit of zero pressure. The minimum conductivity is Cahill's estimate of what vibrations alone would carry in the same solid fully disordered, at high temperature, and isn't the crystal's.", "An elastically stable crystal can still have unstable vibrations.", "The remaining notes are on the crystal's structure and ground state.", "r²SCAN puts Cu's and Ag's filled d levels too high, so such a compound's gap is typically 0.6 to 1.1 eV too narrow, and can close."], "caution": "The crystal's structure or ground state is in some doubt; see the notes after the results.", "values": {"bulk_modulus_GPa": 82.3, "shear_modulus_GPa": 41.2, "young_modulus_GPa": 106, "poisson_ratio": 0.29, "elastically_stable": true, "elastic_constants_GPa": {"C11": 167, "C12": 50.5, "C13": 54.8, "C22": 128, "C23": 55.9, "C33": 127, "C44": 33.0, "C55": 49.5, "C66": 39.9}, "density_g_per_cm3": 4.76, "hydrostatic_bulk_modulus_GPa": 81.8, "bulk_modulus_bounds_GPa": [81.8, 82.7], "shear_modulus_bounds_GPa": [40.6, 41.9], "universal_anisotropy_index": 0.17, "bulk_over_shear_modulus": 2.0, "young_moduli_along_x_y_z_GPa": [137, 98.6, 95.6], "linear_compressibilities_along_x_y_z_per_TPa": [3.12, 4.62, 4.48], "longitudinal_sound_speed_km_per_s": 5.37, "transverse_sound_speed_km_per_s": 2.94, "mean_sound_speed_km_per_s": 3.28, "debye_temperature_K": 353, "minimum_lattice_thermal_conductivity_W_per_m_K": 0.82}, "structure": {"cell": {"a": 3.921, "b": 16.68, "c": 11.655}, "sites": [["La", "4a", 0, 0.1113, 0], ["La", "4a", 0, 0.126, 0.3768], ["Cu", "4a", 0, 0.4381, 0.2381], ["Sc", "4a", 0, 0.1936, 0.6765], ["S", "4a", 0, 0.0477, 0.6367], ["S", "4a", 0, 0.2897, 0.0259], ["S", "4a", 0, 0.3086, 0.3278], ["S", "4a", 0, 0.3511, 0.6846], ["S", "4a", 0, 0.4984, 0.9104]], "relaxed_in": "r²SCAN", "starting_structure": "a calculated one from the Alexandria database"}, "ground_state": {"method": "r²SCAN", "program": "dft", "energy_above_hull_meV_per_atom": 16, "magnetic_order": "none"}, "notes_on_the_results": {"notes": ["The remaining notes are on the crystal's structure and ground state.", "The crystal lies 16 meV per atom above another structure of this formula, one built by analogy with a form of La₂BiCuS₅, in space group Pnma."]}, "run_times": {"this_property": ["r²SCAN relaxation in a fixed cell for the elastic constants, 7 runs (18 atoms, 1,734 k-points): from 2.7 min (3 steps) to 7.5 min (5 steps) on 16 vCPUs, summing to 31 min.", "r²SCAN single point for the elastic constants (18 atoms, 1,734 k-points): 1.8 min on 16 vCPUs (AMD EPYC).", "Together these used 8.7 vCPU-hours."]}}